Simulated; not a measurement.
{"material": "amorphous SiO₂/largely crystalline HfO₂ with an oxide layer of 75% Sr and 25% La", "family": "dipole layers between amorphous silica and largely crystalline hafnia", "design": {"dopant": "La", "codopant": "Sr", "share": 75}, "added_cations_1e14_per_cm2": {"La": 1.81, "Sr": 5.44}, "method": "Learned potentials made this structure. NEP89 quenched the two films, and PET-MAD relaxed them, and then, with every mass set to 25 u, melted the middle of the stack at 5000 K, held it at 3200 K for 4.5 ps, cooled it to 1400 K in 9 ps and then to 100 K, and relaxed it. r²SCAN at 500 eV (PAW, Γ point, dipole correction) then relaxed it for up to 12 steps, towards 0.12 eV/Å. Atoms tagged 0 stayed where the potentials put them, and those tagged 2 moved as one body. The undoped stacks' and crystalline oxides' values were calculated beforehand in the DFT code, with the same PAW files. A threshold shift is the vacuum step of a blank, which is the same stack with a layer of HfO₂, less this stack's.", "check_against_measurements": "This method missed its check: for six elements, differences between mean shifts were 0.32 V off, where 0.25 was allowed and predicting no change gives 0.44. That supports a large change's direction, and not its size. The other quantities are unchecked. Measured with Sr alone, in other stacks: the most negative of five caps of unknown dose (Kirsch et al., Applied Physics Letters, 2008), whose shifts were 0.25 to 0.6 V in size (Sivasubramani et al., VLSI Symposium 2007).", "limits": "There is no silicon channel, gate metal or fixed charge, and the layer was put at the interface by hand. The potentials have no explicit long-range electrostatics. PET-MAD's energies favour large dipoles more than r²SCAN's do, so it probably exaggerates differences between layers. The slab's free faces can set its gap. The melt's height is fixed by an assumed volume for each oxide, which the added thickness mostly repeats.", "note": "This is one small glass. Its step scatters from glass to glass by 0.6 to 1.2 V, depending on the layer, so only the mean of many is a prediction. A state's shares are as the DFT code divides it among the atoms, and another division would give other shares.", "zero_of_the_shifts": "The blank only adds HfO₂ to HfO₂, which should shift nothing, yet its vacuum step lies 0.26 ± 0.05 V from that of the stack with no layer, for an unknown cause. So the zero of these shifts is unsure by about that much, and those from the blank were mostly more negative than the measured ones.", "threshold_shift_of_all_cells_V": {"mean": -1.017, "standard_error": 0.077, "cells": 128, "mean_from_the_stack_with_no_layer": -0.752}, "r2SCAN": {"vacuum_step_hafnia_less_silica_eV": -0.93, "slab_gap_eV": 3.593, "highest_filled_state_shares": {"O": 0.95, "Si": 0.01, "Hf": 0.04, "Sr": 0.0, "La": 0.0}, "lowest_empty_state_shares": {"O": 0.38, "Si": 0.02, "Hf": 0.01, "Sr": 0.32, "La": 0.27}, "threshold_shift_V": -0.086, "largest_force_left_eV_per_angstrom": 0.045, "dopants": {"La": {"effective_coordination_number": 4.95, "oxygen_bond_angstrom": 2.424, "share_of_its_oxygens_on_Si": 0.5, "share_of_its_oxygens_on_Hf": 0.6}, "Sr": {"effective_coordination_number": 5.25, "oxygen_bond_angstrom": 2.509, "share_of_its_oxygens_on_Si": 0.81, "share_of_its_oxygens_on_Hf": 0.35}}, "Si_O_Si_bridges": 41, "oxygens_on_one_Si": 15, "O_O_bonds": 0}, "structure_from_the_learned_potentials": {"cell_angstrom": [10.5, 10.5, 29.0], "elements": "O Si O O O Si Si Si Si O O Si O O O O Si O O O O O O Si O Si O O O O O Si O O O O Si O O Si O O Si O Si Si O O O Si Si Si Si O Si Si O Si O O O Si Si O O O O O O O O O O Hf O O O Hf Hf Hf O O O Hf O O O O Hf Hf Hf Hf O Hf Hf O O O O O Hf Hf O O O Hf Hf Hf O O O O O O O Hf O O O O O O O Hf O O Hf Hf Hf O O Hf O O O O Hf O O O O O O Hf Sr O Sr Sr La Sr O Sr O O O O Sr O La O O", "tags": "10011101111111000001100011010111011110101011100001010001110100000111000122221112212121111111212211222121222122221112111221121212211122112211221211111111111111111", "positions_angstrom": [[4.025, 6.856, 10.006], [4.524, 10.298, 5.714], [1.972, 4.996, 6.26], [3.996, 0.171, 9.828], [1.189, 3.334, 9.561], [1.033, 2.34, 10.829], [3.104, 3.962, 6.83], [9.063, 9.383, 13.591], [0.401, 8.15, 15.486], [1.4, 7.99, 10.178], [9.451, 10.033, 12.078], [2.588, 6.925, 10.766], [1.969, 1.051, 10.782], [7.27, 3.927, 10.702], [4.598, 0.019, 7.352], [3.506, 0.895, 5.05], [0.924, 6.164, 6.725], [7.426, 4.479, 6.107], [9.435, 8.549, 8.424], [6.678, 3.567, 13.22], [7.724, 1.468, 11.906], [1.912, 10.171, 6.655], [0.801, 6.593, 8.294], [9.848, 1.529, 6.058], [8.809, 0.032, 14.67], [5.554, 7.398, 10.006], [3.828, 8.836, 5.49], [9.996, 1.931, 10.915], [4.62, 3.964, 6.163], [0.524, 3.191, 14.652], [3.532, 2.975, 10.464], [10.458, 7.503, 9.361], [3.237, 8.404, 8.008], [3.11, 4.858, 15.363], [1.407, 3.068, 12.27], [1.249, 0.793, 13.967], [3.757, 1.359, 11.01], [7.57, 10.186, 7.307], [5.444, 1.877, 11.283], [2.565, 8.672, 6.534], [7.767, 8.444, 13.483], [9.697, 3.078, 6.465], [6.682, 2.787, 11.807], [5.988, 7.787, 11.485], [3.36, 3.315, 15.707], [2.15, 1.126, 5.934], [9.974, 0.565, 7.371], [9.91, 5.659, 6.341], [6.497, 2.114, 6.694], [2.64, 4.088, 9.705], [7.138, 0.727, 6.124], [8.946, 0.765, 11.128], [8.919, 4.444, 6.813], [8.658, 4.427, 8.431], [4.135, 9.626, 8.637], [7.254, 4.726, 9.268], [5.486, 8.733, 9.086], [1.555, 2.353, 13.754], [6.092, 4.233, 8.309], [3.762, 0.449, 12.393], [2.488, 2.455, 6.829], [8.942, 10.105, 8.189], [6.124, 3.7, 6.766], [1.508, 7.546, 6.051], [8.492, 1.073, 5.279], [6.743, 6.267, 9.603], [8.56, 0.179, 9.677], [9.571, 6.824, 10.476], [3.309, 4.565, 8.295], [6.03, 0.002, 5.178], [0.724, 1.404, 5.201], [2.197, 5.336, 10.669], [3.579, 2.854, 22.132], [5.329, 3.971, 22.413], [0.082, 5.381, 21.931], [5.323, 5.342, 23.882], [1.812, 9.742, 20.24], [7.047, 10.333, 19.663], [7.119, 5.626, 19.643], [7.082, 1.388, 23.522], [7.08, 0.131, 21.94], [8.508, 1.332, 19.55], [1.828, 0.092, 23.894], [3.706, 6.747, 16.026], [7.077, 8.105, 22.123], [5.321, 9.456, 20.32], [0.308, 1.78, 18.597], [4.395, 8.455, 15.388], [1.799, 8.359, 18.592], [3.764, 0.137, 19.755], [0.148, 5.703, 19.85], [1.795, 3.218, 18.536], [3.568, 5.382, 21.931], [8.92, 3.044, 18.549], [8.833, 3.97, 22.416], [8.826, 5.345, 23.883], [1.784, 4.303, 20.283], [5.237, 4.122, 20.278], [8.835, 0.092, 23.892], [5.33, 0.093, 23.896], [5.327, 9.223, 22.423], [3.657, 5.823, 19.792], [3.576, 0.13, 21.939], [1.948, 6.952, 20.135], [0.082, 2.855, 22.133], [3.573, 6.633, 23.516], [1.83, 3.972, 22.419], [10.331, 0.23, 19.851], [0.081, 0.132, 21.935], [0.076, 8.107, 22.126], [5.333, 2.535, 23.942], [1.822, 7.785, 23.946], [8.82, 4.223, 20.24], [5.425, 6.641, 19.779], [3.52, 4.42, 18.266], [3.581, 1.386, 23.522], [5.593, 5.958, 15.786], [0.309, 6.979, 18.27], [8.609, 2.729, 16.606], [1.832, 2.535, 23.95], [5.327, 7.782, 23.944], [2.305, 2.511, 16.675], [5.598, 1.148, 18.995], [7.074, 6.635, 23.512], [0.06, 4.318, 18.301], [7.072, 5.381, 21.927], [5.041, 3.044, 18.622], [8.828, 9.223, 22.419], [0.082, 1.384, 23.523], [3.223, 9.801, 18.079], [3.231, 2.026, 19.358], [8.969, 7.927, 18.288], [7.084, 2.856, 22.129], [8.823, 7.785, 23.943], [0.002, 9.49, 18.37], [8.865, 6.75, 20.009], [1.825, 9.223, 22.42], [3.575, 8.106, 22.132], [1.14, 9.451, 16.103], [4.848, 2.955, 16.365], [1.826, 5.343, 23.893], [8.831, 2.536, 23.949], [8.821, 9.386, 20.303], [0.076, 6.637, 23.516], [7.844, 6.466, 11.962], [10.436, 8.485, 13.886], [1.688, 9.572, 12.257], [1.58, 5.422, 13.485], [6.826, 4.086, 15.634], [6.833, 8.105, 15.876], [1.573, 7.018, 15.359], [5.952, 10.003, 12.196], [9.452, 7.845, 16.19], [2.644, 7.294, 12.316], [7.614, 6.482, 17.842], [3.281, 7.045, 17.938], [3.248, 0.007, 15.696], [3.136, 2.568, 14.259], [10.289, 1.198, 15.916], [6.922, 3.874, 18.301], [7.462, 9.34, 18.012]]}, "structure_after_r2SCAN": {"cell_angstrom": [10.5, 10.5, 29.0], "elements": "O Si O O O Si Si Si Si O O Si O O O O Si O O O O O O Si O Si O O O O O Si O O O O Si O O Si O O Si O Si Si O O O Si Si Si Si O Si Si O Si O O O Si Si O O O O O O O O O O Hf O O O Hf Hf Hf O O O Hf O O O O Hf Hf Hf Hf O Hf Hf O O O O O Hf Hf O O O Hf Hf Hf O O O O O O O Hf O O O O O O O Hf O O Hf Hf Hf O O Hf O O O O Hf O O O O O O Hf Sr O Sr Sr La Sr O Sr O O O O Sr O La O O", "tags": "10011101111111000001100011010111011110101011100001010001110100000111000122221112212121111111212211222121222122221112111221121212211122112211221211111111111111111", "positions_angstrom": [[4.055, 6.893, 9.981], [4.524, 10.298, 5.714], [1.972, 4.996, 6.26], [3.918, 0.135, 9.867], [1.162, 3.453, 9.452], [0.928, 2.452, 10.698], [3.104, 3.962, 6.83], [9.048, 9.665, 13.546], [0.361, 8.468, 15.456], [1.425, 8.098, 10.088], [9.502, 10.239, 12.03], [2.605, 7.037, 10.706], [1.886, 1.168, 10.683], [7.244, 3.946, 10.664], [4.598, 0.019, 7.352], [3.506, 0.895, 5.05], [0.924, 6.164, 6.725], [7.426, 4.479, 6.107], [9.435, 8.549, 8.424], [6.539, 3.644, 13.117], [7.659, 1.534, 11.854], [1.912, 10.171, 6.655], [0.801, 6.593, 8.294], [9.848, 1.529, 6.058], [8.693, 0.367, 14.541], [5.581, 7.436, 9.979], [3.828, 8.836, 5.49], [9.885, 2.061, 10.699], [4.62, 3.964, 6.163], [0.349, 3.557, 14.452], [3.477, 3.067, 10.484], [10.489, 7.546, 9.347], [3.237, 8.404, 8.008], [3.168, 5.335, 14.913], [1.236, 3.228, 12.112], [1.111, 1.1, 13.959], [3.674, 1.443, 10.971], [7.57, 10.186, 7.307], [5.383, 1.888, 11.195], [2.565, 8.672, 6.534], [7.788, 8.674, 13.392], [9.697, 3.078, 6.465], [6.599, 2.823, 11.73], [5.999, 7.837, 11.458], [3.272, 3.827, 15.438], [2.15, 1.126, 5.934], [9.974, 0.565, 7.371], [9.91, 5.659, 6.341], [6.497, 2.114, 6.694], [2.605, 4.178, 9.7], [7.138, 0.727, 6.124], [8.885, 0.878, 11.046], [8.919, 4.444, 6.813], [8.658, 4.427, 8.431], [4.135, 9.626, 8.637], [7.255, 4.752, 9.251], [5.505, 8.767, 9.059], [1.387, 2.648, 13.638], [6.092, 4.233, 8.309], [3.63, 0.644, 12.421], [2.488, 2.455, 6.829], [8.942, 10.105, 8.189], [6.124, 3.7, 6.766], [1.508, 7.546, 6.051], [8.492, 1.073, 5.279], [6.773, 6.306, 9.578], [8.512, 0.173, 9.652], [9.664, 6.88, 10.524], [3.309, 4.565, 8.295], [6.03, 0.002, 5.178], [0.724, 1.404, 5.201], [2.176, 5.455, 10.632], [3.492, 3.797, 21.855], [5.242, 4.914, 22.136], [-0.005, 6.324, 21.654], [5.236, 6.285, 23.605], [1.712, 10.67, 19.906], [6.95, 11.263, 19.388], [7.006, 6.504, 19.422], [6.995, 2.331, 23.246], [6.993, 1.074, 21.664], [8.429, 2.236, 19.298], [1.741, 1.035, 23.618], [3.632, 7.21, 15.775], [6.99, 9.048, 21.847], [5.228, 10.393, 20.05], [0.221, 2.741, 18.423], [4.296, 8.862, 14.95], [1.775, 9.287, 18.198], [3.676, 1.078, 19.47], [0.087, 6.636, 19.59], [1.701, 4.148, 18.243], [3.48, 6.325, 21.655], [8.848, 3.939, 18.3], [8.746, 4.913, 22.139], [8.739, 6.288, 23.606], [1.724, 5.238, 19.994], [5.164, 5.046, 19.994], [8.748, 1.035, 23.616], [5.243, 1.036, 23.619], [5.24, 10.166, 22.146], [3.564, 6.746, 19.496], [3.489, 1.073, 21.662], [1.897, 7.876, 19.83], [-0.005, 3.798, 21.857], [3.486, 7.576, 23.24], [1.743, 4.915, 22.143], [10.261, 1.144, 19.57], [-0.006, 1.075, 21.658], [-0.012, 9.049, 21.85], [5.246, 3.478, 23.666], [1.735, 8.728, 23.67], [8.723, 5.111, 19.983], [5.327, 7.557, 19.569], [3.445, 5.335, 17.897], [3.494, 2.328, 23.246], [5.526, 6.469, 15.673], [0.198, 7.971, 18.088], [8.53, 3.364, 16.389], [1.745, 3.478, 23.673], [5.24, 8.725, 23.668], [2.157, 3.275, 16.473], [5.515, 2.074, 18.763], [6.987, 7.578, 23.235], [-0.036, 5.265, 18.018], [6.985, 6.324, 21.65], [4.944, 3.943, 18.365], [8.74, 10.166, 22.142], [-0.006, 2.327, 23.246], [3.201, 10.746, 17.767], [3.153, 2.979, 19.11], [8.851, 8.861, 18.147], [6.996, 3.799, 21.852], [8.736, 8.728, 23.667], [-0.143, 10.543, 17.955], [8.78, 7.64, 19.81], [1.738, 10.166, 22.143], [3.488, 9.049, 21.856], [1.318, 9.642, 16.078], [4.729, 3.488, 16.152], [1.739, 6.286, 23.616], [8.744, 3.478, 23.673], [8.755, 10.28, 20.003], [-0.012, 7.58, 23.24], [7.889, 6.628, 11.958], [10.456, 8.828, 13.852], [1.614, 9.726, 12.18], [1.347, 5.726, 13.34], [6.698, 4.52, 15.358], [6.716, 8.663, 15.758], [1.381, 7.21, 15.296], [5.772, 10.008, 12.28], [9.345, 8.498, 16.064], [2.641, 7.481, 12.234], [7.459, 7.455, 17.712], [3.236, 7.913, 17.624], [3.233, 0.482, 15.28], [2.98, 2.909, 14.101], [10.059, 1.623, 15.864], [6.855, 4.729, 18.01], [7.359, 10.273, 17.733]]}, "run_times": ["melt and quench of 2 cells with the learned potential PET-MAD, 64 runs (161 atoms): 2,054 to 5,359 s each on 4 vCPUs (AMD EPYC, Intel Xeon).", "r²SCAN relaxation, 128 runs (161 atoms): 134 to 1,491 s each on 16 vCPUs (AMD EPYC, Intel Xeon).", "HSE06 single point, 4 runs (161 atoms): 350 to 534 s each on 16 vCPUs (AMD EPYC)."]}